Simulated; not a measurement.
{"step": "Ti(NH2)I* → Ti(NH)I* + H*", "face": "TiN(100)", "about": "Part of a network of reactions for the thermal atomic layer deposition of TiN on itself. The slab was cut from the crystal at rev-vdW-DF2's lattice (a = 4.230 Å), and is 6.4 Å thick, with its lowest 50% of atoms held and N and Ti outermost. In rev-vdW-DF2 it had the lowest surface energy of 6 endings with the film's own formula, of 6 low-index faces that aren't polar, each in its smallest cell. In rev-vdW-DF2's tests of this slab with Cl, CO and an adatom, a finer k-mesh than the energies' moved an energy of adsorption by up to 0.03 eV (1.4%), a wider cell (where the site was the same) by 0.010 eV (0.5%), and more held layers by 0.12 eV (6.2%), where the percentages are of those energies' mean size. Its low work function can bring the program's warning of density in the vacuum, but 7.5 Å more vacuum moved the energies of NH₃, NH₂ and Br by under 0.001 eV (0.1% of their binding). Vibrations are taken on a rigid slab, so by the reduced mass the stretch of a bond to one of its N, other than H's, can be a quarter or more too low.", "method": "Plane-wave PAW DFT in our DFT code. rev-vdW-DF2 made the structures and vibrations, from starts that learned potentials proposed, and r²SCAN+rVV10, optB88-vdW and RPBE are single points on those structures. optB88-vdW is close kin to rev-vdW-DF2, so their agreement shows little, and RPBE has no dispersion, so it binds large fragments too weakly. A star marks what is adsorbed. Each fragment is alone in its cell on a clean face, where a film that grows is crowded and rough. Energies are electronic, with no zero-point energy unless they say so. The slab is Ti48N48, with its lowest 48 atoms held, in a cell of 1.07 nm² by 22.5 Å, with a dipole correction. Its k-mesh is 2×2 shifted for structures and 3×3 for energies, which are extrapolated from a Gaussian smearing of 0.2 eV. Each energy had a search for lower electronic states. rev-vdW-DF2's also tested for a magnet, and the other methods have spin only where it found one. Wavenumbers are with the slab held still, so by the reduced mass the stretch of a bond to one of its atoms is too low, by up to about half where that atom is much the lighter. Reactants and products are each at their lowest found, and apart, from runs that aren't among those timed here. Atoms count as bonded within 1.22 times the sum of their covalent radii plus 0.1 Å, and hollows of different stacking aren't told apart.", "search": "The learned potential PET-MAD began 18 scans and 40 guesses with the bonds half made, and refined the lowest, which it also tried at 24 other places. Another learned potential climbed from 32 copies of the lowest tops. DFT tried 2 of the lowest paths, and a lower one may exist. Moves between sites and conformers are taken to be faster than the step. One calculator jumped between all these structures, which is the likely cause of any warning on its trajectory's energy.", "known_errors": ["Against 15 barriers of small molecules on Ru, Rh, Ir and NiAl, derived from measurements (three are those of functionals that match molecular beams, one of them RPBE), the mean absolute error was 0.41 eV (46% of the mean size) in rev-vdW-DF2, 0.50 (55%) in r²SCAN+rVV10, 0.35 (39%) in optB88-vdW and 0.16 (18%) in RPBE. On average rev-vdW-DF2 put the 7 from the gas 0.56 eV (77%) too low, the 5 splittings on the surface 0.29 eV (31%) too low and the 3 recombinations 0.28 eV (22%) too high. In rev-vdW-DF2, 29 differences between them of over 0.2 eV (0.87 on average) were 58% off, and 86% had the right sign. So rev-vdW-DF2 missed our pass mark (0.2 eV and 25%, with differences under 50% off and 85% right in sign). RPBE met it. Trends between faces are barely tested. No measured case had a halogen, a precursor or a large ligand, or was on Mo or a silicide.", "In all 26 whole reactions that were checked against tabulated enthalpies (of metal halides, carbonyls and RuO₄), all four methods put the way from the gaseous precursor to the film too far uphill, by a mean 1.6 to 1.9 eV a molecule (47% to 57% of the mean size). Their spread doesn't show this error, and how it's shared among the steps is unknown.", "A random 162 steps were searched again on PET-MAD alone, about three times as hard and from another seed. In rev-vdW-DF2 its top was over 0.1 eV lower (about 14% of a typical barrier) in 24, and that much higher in 11. Only 10 of the lower ones were converged saddles that lead to the products, and those were at most 0.5 eV lower.", "As a test of the program alone, VASP made r²SCAN+rVV10 single points on the same structures for 1099 steps of smaller fragments without spin. Its barriers differed from our DFT code's by a mean 0.004 eV (0.6% of their mean size), and by at most 0.03."], "outcome": "The top is a saddle that was converged on DFT's forces, with a negative curvature along its mode. DFT relaxations from its two sides gave the structures before and after it. Those could stop at 0.05 eV/Å, so either may be a shelf and no true minimum.", "top_above_the_reactants_eV": {"rev-vdW-DF2": 0.78, "r²SCAN+rVV10": 0.83, "optB88-vdW": 0.81, "RPBE": 0.82, "range": "0.05 eV, 6% of their mean size (0.05 eV without RPBE)"}, "reaction_energy_eV": {"rev-vdW-DF2": 0.66, "r²SCAN+rVV10": 0.48, "optB88-vdW": 0.57, "RPBE": 0.56, "range": "0.18 eV, 32% of their mean size (0.18 eV without RPBE)", "signs": "agree"}, "rates": {"about": "By transition-state theory, at kT/h over the highest in free energy of the top and the two sides, with no tunnelling, diffusion or count of equivalent paths. Where two fragments meet, a constant is per site, and is to be multiplied by both coverages. The adsorbate's atoms vibrate harmonically on a rigid slab, with imaginary modes and those under 50 cm⁻¹ raised to that, which understates the entropy of what is loosely bound.", "°C": [200, 300, 400], "forward": {"rev-vdW-DF2_zero_point_change_to_the_top_eV": -0.15, "rev-vdW-DF2_prefactor_over_the_top_at_300_°C_per_s": "4.5e+12", "log10_rate_constant_per_s": {"rev-vdW-DF2": [5.9, 7.1, 8.0], "r²SCAN+rVV10": [5.3, 6.7, 7.6], "optB88-vdW": [5.5, 6.8, 7.7], "RPBE": [5.5, 6.8, 7.7], "range": [0.6, 0.4, 0.4], "range_without_RPBE": [0.6, 0.4, 0.4]}}, "backward": {"rev-vdW-DF2_zero_point_change_to_the_top_eV": 0.03, "rev-vdW-DF2_prefactor_over_the_top_at_300_°C_per_s": "3.3e+12", "log10_rate_constant_per_s": {"rev-vdW-DF2": [10.9, 11.2, 11.4], "r²SCAN+rVV10": [8.5, 9.2, 9.7], "optB88-vdW": [9.6, 10.1, 10.5], "RPBE": [9.5, 10.0, 10.4], "range": [2.4, 2.0, 1.7], "range_without_RPBE": [2.4, 2.0, 1.7]}}}, "in_rev-vdW-DF2": {"apart": {"Ti(NH2)I*": "Ti to 1 N and 4 Ti; I to 1 Ti; N to 1 Ti", "Ti(NH)I*": "Ti to 1 N and 4 Ti; I to 1 Ti; N to 1 Ti", "H*": "H to 1 Ti"}, "along_the_path": {"before": {"eV_against_the_top_on_the_structures_mesh": -0.78, "parting_N3–H5_Å": 1.02, "bonded": "Ti to 1 N and 4 Ti; I to 1 Ti; N to 1 Ti"}, "top": {"eV_against_the_top_on_the_structures_mesh": 0.0, "parting_N3–H5_Å": 1.41, "bonded": "Ti to 1 N and 4 Ti; I to 1 Ti; N to 1 Ti"}, "after": {"eV_against_the_top_on_the_structures_mesh": -1.26, "parting_N3–H5_Å": 2.77, "bonded": "Ti to 1 N and 4 Ti; I to 1 Ti; N to 1 Ti; H to 1 Ti"}}, "at_the_top": {"bonds_to_the_slab_Å": {"Ti1–N(s)": [1.92], "Ti1–Ti(s)": [2.9, 2.92, 3.05, 3.07], "I2–Ti(s)": [3.09], "N3–Ti(s)": [2.22]}, "own_bonds_Å": {"Ti1–I2": 2.69, "Ti1–N3": 1.84, "N3–H4": 1.02, "Ti1–H5": 1.79}, "bader_charge_e": -0.22, "bader_charges_e": {"Ti1": 1.33, "I2": -0.62, "N3": -1.21, "H4": 0.37, "H5": -0.08}, "work_function_eV": {"clean": 3.17, "with_it": 3.7}, "d_band_centre_of_the_bonded_atoms_when_clean_eV": 0.79, "largest_move_of_a_slab_atom_Å": 0.16, "wavenumbers_cm-1": "1225i 31 54 84 122 201 217 278 358 512 686 752 884 1650 3447", "structure_Å": "Ti1 0.00 0.00 1.95; I2 -0.31 2.45 3.00; N3 0.21 -1.81 2.17; H4 0.09 -2.68 2.70; H5 -1.12 -1.39 1.98; Ti(s) -0.36 2.25 -0.08; Ti(s) -2.08 -0.36 -0.06; Ti(s) 0.51 -2.07 -0.01; Ti(s) 2.23 0.51 -0.11; N(s) 0.07 0.09 0.03"}}, "run_times": ["a search for a fragment's poses with the learned potential PET-MAD (101 atoms): 578 s on 16 vCPUs (Intel Xeon).", "a search for a step's saddles with the learned potential PET-MAD (101 atoms): 824 s on 16 vCPUs (Intel Xeon).", "rev-vdW-DF2 search for a saddle and its ends in our DFT code, with the learned potential PET-MAD choosing the steps (101 atoms): 1,395 s on 16 vCPUs (Intel Xeon).", "rev-vdW-DF2 relaxation of a slab in our DFT code (96 atoms): 72 s on 16 vCPUs (Intel Xeon).", "rev-vdW-DF2 single point on a slab in our DFT code, with a search for lower electronic states, 3 runs (96 to 101 atoms): 50 to 480 s each on 16 vCPUs (AMD EPYC, Intel Xeon).", "r²SCAN+rVV10 single point on a slab in our DFT code, with a search for lower electronic states, 2 runs (96 to 101 atoms): 131 to 216 s each on 16 vCPUs (AMD EPYC).", "optB88-vdW single point on a slab in our DFT code, with a search for lower electronic states, 2 runs (96 to 101 atoms): 47 to 105 s each on 16 vCPUs (AMD EPYC, Intel Xeon).", "RPBE single point on a slab in our DFT code, with a search for lower electronic states, 2 runs (96 to 101 atoms): 33 to 47 s each on 16 vCPUs (AMD EPYC, Intel Xeon).", "searches for saddles and their ends with a learned potential, and not DFT (101 atoms): 6 s on one shared H100.", "rev-vdW-DF2 force constants of an adsorbate by finite differences in our DFT code (101 atoms): 825 s on 16 vCPUs (Intel Xeon)."]}